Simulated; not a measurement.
{"formula": "Y2FePdC", "space_group": "P4/mmm", "property": "Bader charges", "method": {"name": "r²SCAN, with Bader's analysis of the density", "program": "our DFT code", "known_error": "In our tests on over 100 crystals, our DFT code's and VASP's mean charges of an element differed by 0.01 e in the median, and by about 0.3 e at most, in perchlorates, where our DFT code's match a calculation with all the electrons."}, "notes": ["A Bader charge is not an oxidation state: in a salt it's usually smaller, and in an alloy it also counts how the atoms share the space.", "Our own script averages the atoms' charges, and gives any maximum of the density on a bond between two like atoms of a non-metal or metalloid to those atoms.", "Electrons between the atoms, as in an electride, count as an atom's unless the density has a maximum there.", "The remaining notes are on the crystal's structure and ground state.", "r²SCAN puts the magnetic metals Cr, Fe and Co too low in energy beside many of their compounds, so one that has been made can seem unstable, most of all where that element is among its competing phases.", "r²SCAN can give a metal moments that are too large, or that the real one lacks, and can choose the wrong order."], "values": {"mean_charges_e": {"Y": 1.73, "Fe": 0.04, "Pd": -1.62, "C": -1.86}, "mean_basin_volumes_Å3": {"Y": 15.2, "Fe": 16.6, "Pd": 29.6, "C": 14.2}}, "structure": {"cell": {"a": 4.959, "c": 3.69}, "sites": [["Y", "2e", 0, 0.5, 0.5], ["Fe", "1a", 0, 0, 0], ["Pd", "1c", 0.5, 0.5, 0], ["C", "1b", 0, 0, 0.5]], "relaxed_in": "r²SCAN", "starting_structure": "a calculated one from the Alexandria database"}, "ground_state": {"method": "r²SCAN", "program": "our DFT code", "energy_above_hull_meV_per_atom": 40, "magnetic_order": "antiferromagnetic"}, "run_times": {"this_property": ["Our DFT code, r²SCAN single point with Bader charges (10 atoms, 490 k-points, spin-polarised): 17 s on 16 vCPUs (AMD EPYC)."]}}